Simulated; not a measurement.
{"formula": "Mn6N", "space_group": "C2/m", "property": "relaxed structure and formation energy", "method": {"name": "r²SCAN", "program": "dft", "known_error": "On magnetic metals in our tests, it missed measured formation enthalpies by 0.08 eV per atom and volumes by 2% on average. Its competing phases and elements may have used one too. Put on one zero, their energies agreed within 0.13 meV per atom in nine of ten, but about one magnetic run in fifty ended in another state."}, "notes": ["A learned potential took the relaxation's first steps, and DFT finished it. No distortion of lower symmetry was looked for, except any that an order of spins or orbitals brings, so the crystal may be unstable against one.", "The hull is built from a list of measured and predicted phases of these elements, in the same method. Most of those were relaxed by a learned potential and then loosely by DFT, which in a few left the potential's cell as it was.", "In our tests the cohesive energies of 22 transition metals missed by 0.4 eV per atom on average, and a compound carries its elements' errors in proportion.", "The states at the Fermi level are averaged over about 0.1 eV.", "A label such as Mn1 counts that element's sites, in the structure's order.", "The formation energy is relative to antiferromagnetic δ-Mn (lower in r²SCAN than its usual form) and N₂ molecules.", "Our list of phases has no other structure of this formula, so none was compared.", "r²SCAN can give a metal moments that are too large, or that the real one lacks, and can choose the wrong order.", "r²SCAN's large moments on Mn made several metals' volumes over 5% too large in our tests."], "caution": "Some of these results are doubtful; see the notes after them.", "structure": {"cell": {"a": 4.735, "b": 8.684, "c": 4.486, "beta": 92.25}, "sites": [["Mn", "4i", 0.3173, 0, 0.7375], ["Mn", "8j", 0.188, 0.1669, 0.2582], ["N", "2a", 0, 0, 0]], "relaxed_in": "r²SCAN", "before_relaxation": {"source": "a calculated one, made by putting other elements into a structure from the Materials Project or the Crystallography Open Database and relaxing it with the learned potential PET-OMat", "space_group": "P-31m", "cell": {"a": 4.484, "c": 4.141}, "sites": [["Mn", "6k", 0.3444, 0, 0.2561], ["N", "1a", 0, 0, 0]]}}, "values": {"formation_energy_eV_per_atom": -0.215, "energy_above_hull_meV_per_atom": 6, "cohesive_energy_eV_per_atom": 3.67, "band_gap_eV": 0.0, "states_at_fermi_level_per_eV_per_atom": 0.61, "unenhanced_sommerfeld_coefficient_mJ_per_K2_per_mol_of_atoms": 1.44, "density_g_per_cm3": 6.19, "volume_Å3_per_atom": 13.17, "magnetic_order": "antiferromagnetic", "kind_of_order_is_decided_in_this_method": true, "net_moment_μB_per_formula_unit": 0.0, "dimensions_of_bonding": 3, "is_polar": false, "nearest_neighbours_Å": {"Mn–N": 1.95}, "neighbours": {"Mn1": "1 N at 1.95 Å and 12 Mn at 2.64 to 2.89 Å", "Mn2": "1 N at 2.04 Å and 12 Mn at 2.64 to 2.90 Å", "N": "6 Mn (2 at 1.95 and 4 at 2.04 Å) [NMn₆ octahedron]"}, "lowest_mixture_of_other_formulas": [{"formula": "Mn4N", "space_group": "Pm-3m", "share_of_atoms": 0.714, "formation_energy_eV_per_atom": -0.31, "structure_is_from": "the Materials Project"}, {"formula": "Mn", "share_of_atoms": 0.286}], "energy_above_that_mixture_meV_per_atom": 6}, "notes_on_the_results": {"notes": ["The crystal's relaxation began in space group P-31m with 7 atoms in the primitive cell, and didn't keep that symmetry.", "A non-collinear magnetic order, of which none was calculated, is likely to be lower."]}, "run_times": {"relaxation_and_ground_state": ["r²SCAN single point, 12 runs (spin-polarised): from 7 s (7 atoms, 150 k-points) to 23 s (7 atoms, 1,100 k-points) on 4 vCPUs (AMD EPYC), summing to 2.9 min.", "r²SCAN single point, 14 runs (spin-polarised): from 7 s (7 atoms, 8×8×8 k-mesh, light settings) to 19 s (14 atoms, 504 k-points) on 16 vCPUs (AMD EPYC), summing to 2.7 min.", "r²SCAN relaxation, 5 runs (spin-polarised): from 10 s (7 atoms, 576 k-points, 5 steps) to 46 s (7 atoms, 576 k-points, 10 steps) on 16 vCPUs (AMD EPYC), summing to 2.2 min.", "r²SCAN single point with band energies (14 atoms, 504 k-points, bands at 369 k-points, spin-polarised): 49 s on 16 vCPUs (AMD EPYC).", "Together these used 1.7 vCPU-hours."]}}